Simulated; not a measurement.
{"material": "amorphous Hf₈₂Zr₁₈ oxide", "family": "optical oxide films and glasses", "design": {"base": "Hf", "second": "Zr", "second_percent": 18, "third": null, "third_percent": 0, "fourth": null, "fourth_percent": 0}, "nominal_atomic_percent": {"Hf": 27.33, "O": 66.67, "Zr": 6.0}, "method": "One cell of this glass, which learned potentials quenched from the melt and DFT then relaxed. One cell's values scatter about the glass's. Springs kept the hot anions from pairing. So fast a quench leaves more disorder than a real glass has, and the composition may really crystallise or unmix. VASP then calculated the cells in r²SCAN+rVV10 at one k-point, without spin. A cell counts as relaxed if no force is over 0.15 eV/Å. A learned potential proposes how the ions follow a strain or a field, and directions in which it slides are pinned. That can leave one cell's modulus a fifth too high. The moduli are Voigt's averages, an upper bound. Neighbours are counted within 1.32 times the cation's usual distance to its three nearest anions, and their means are over the cations. The mean bond length averages each kind of bond's median. The formation energy is from the elements' crystals and molecules, whose runs had their own cutoff and k-meshes, with no correction. The electrons' responses are plain r²SCAN's. The spectrum is of independent electrons on a finer mesh, with the empty bands raised by HSE06's shift. Tauc's line is fitted where α is 30,000 to 200,000 per cm, and no gap is given where it ends well below the cells' lowest transitions. The index is at 633 nm, from ε∞ in a finite field, with that spectrum's dispersion.", "check_against_measurements": {"summary": "Against measurements on dense films and bulk glasses of oxides and oxynitrides, this method's mean error, and its root-mean-square error in a change, were: density 1% low and 5% (45 cases); Young's modulus 18% low and 21% (29 cases); index 1% high and 3% (34 cases); dielectric constant κ 3% low and 37% (76 cases); Tauc gap 13% low and 23% (31 cases, and 1 with no value). Over amorphous materials of all sorts, they were 1% high and 2% for 50 bond lengths, and 1% high and 13% for 53 coordination numbers. No formation energy or thermal conductivity was compared.", "properties": {"density": {"bar": "met", "least_change_taken_as_resolved": "12%"}, "Young's modulus": {"bar": "missed, with an error in a change of 21% (23% among films), against a bar of 11% and 64% for predicting no change", "least_change_taken_as_resolved": "26%"}, "refractive index": {"bar": "missed, with an error in a change of 4.1% among films, against a bar of 3.5% and 19% for predicting no change", "least_change_taken_as_resolved": "7%"}, "dielectric constant κ": {"bar": "missed, with an error in a change of 37% (45% among films), against a bar of 15% and 90% for predicting no change", "least_change_taken_as_resolved": "57%"}, "Tauc gap": {"bar": "missed, with an error in a change of 23%, against a bar of 9% and 39% for predicting no change", "least_change_taken_as_resolved": "26%"}, "mean bond length": {"bar": "missed, with an error in a change of 2.7% among films, against a bar of 2% and 22% for predicting no change", "least_change_taken_as_resolved": "4%"}, "mean coordination number": {"bar": "missed, with an error in a change of 13% (15% among films), against a bar of 10% and 69% for predicting no change", "least_change_taken_as_resolved": "17%"}}}, "atoms_in_the_cell": {"Hf": 27, "O": 66, "Zr": 6}, "density_g_per_cm3": 9.056, "youngs_modulus_gpa": 149.001, "mean_coordination": 6.727, "mean_bond_length_angstrom": 2.124, "formation_energy_ev_per_atom": -3.724, "bulk_modulus_gpa": 127.178, "shear_modulus_gpa": 57.1, "failures": [], "structure_from_the_learned_potential": {"cubic_cell_side_angstrom": 10.602, "positions_angstrom": {"Hf": [[9.922, 7.483, 9.782], [9.647, 8.226, 2.373], [8.085, 0.081, 8.677], [5.785, 5.698, 8.403], [6.839, 8.521, 0.119], [4.731, 2.23, 6.853], [7.025, 9.483, 3.94], [6.145, 0.849, 1.506], [2.06, 3.436, 5.04], [5.374, 9.224, 6.952], [0.962, 10.404, 10.267], [8.911, 4.954, 7.983], [7.452, 6.396, 5.146], [7.714, 5.425, 0.835], [0.647, 6.17, 6.452], [2.145, 9.598, 7.129], [10.037, 2.674, 0.194], [9.574, 4.312, 3.774], [5.872, 3.651, 3.894], [2.5, 2.437, 1.345], [3.789, 0.631, 3.981], [4.179, 10.532, 9.673], [4.092, 6.799, 5.38], [7.489, 1.148, 5.939], [2.642, 4.193, 8.722], [1.713, 8.787, 4.158], [2.498, 7.347, 9.734]], "O": [[3.628, 8.871, 5.767], [10.49, 9.035, 0.713], [7.576, 0.928, 10.508], [6.153, 4.825, 2.216], [4.549, 3.883, 7.97], [3.052, 6.738, 1.161], [3.31, 7.489, 3.62], [4.024, 5.985, 9.555], [5.219, 9.958, 3.101], [3.233, 4.414, 2.442], [5.59, 7.306, 1.362], [8.521, 8.932, 9.43], [0.963, 8.649, 8.939], [9.982, 0.849, 9.616], [4.077, 0.431, 7.604], [0.948, 4.736, 3.916], [6.561, 1.514, 7.942], [2.698, 9.931, 2.823], [1.002, 3.091, 9.377], [9.107, 3.011, 8.869], [6.064, 8.078, 5.156], [1.327, 0.491, 8.101], [0.624, 1.216, 1.307], [0.858, 6.531, 0.16], [8.472, 7.405, 0.896], [1.87, 5.989, 8.218], [2.395, 2.876, 7.034], [9.323, 5.492, 2.251], [7.683, 4.468, 4.385], [8.245, 7.856, 3.847], [4.935, 7.112, 7.215], [0.821, 3.818, 1.261], [9.529, 2.523, 2.878], [6.057, 9.555, 8.96], [6.369, 2.818, 5.75], [9.114, 5.512, 9.881], [5.491, 5.505, 4.886], [0.261, 2.387, 5.308], [9.535, 5.896, 5.31], [8.342, 0.331, 4.367], [9.954, 6.787, 7.86], [6.604, 2.04, 3.011], [5.216, 9.771, 0.656], [1.134, 8.119, 6.031], [4.02, 2.645, 4.898], [6.021, 4.517, 10.34], [2.838, 9.124, 0.22], [3.293, 3.796, 0.007], [5.485, 0.334, 5.431], [1.996, 2.05, 3.423], [8.19, 3.439, 0.626], [1.985, 0.054, 5.219], [3.509, 8.835, 8.45], [2.653, 1.028, 10.419], [0.026, 4.251, 7.064], [7.453, 6.266, 7.077], [2.595, 5.442, 5.716], [7.069, 4.138, 8.088], [0.715, 7.319, 3.006], [6.787, 6.775, 9.744], [4.185, 1.59, 2.214], [7.52, 9.669, 1.935], [9.14, 1.049, 7.101], [10.565, 9.711, 3.485], [7.343, 9.852, 6.781], [5.239, 1.654, 10.371]], "Zr": [[0.108, 1.151, 3.602], [3.984, 8.529, 1.89], [0.187, 2.165, 7.666], [4.513, 5.248, 0.997], [1.454, 5.593, 2.008], [6.872, 2.788, 9.629]]}}, "structure_relaxed_by_dft": {"cubic_cell_side_angstrom": 10.56, "positions_angstrom": {"Hf": [[9.88, 7.448, 9.709], [9.603, 8.148, 2.356], [8.063, 0.107, 8.627], [5.757, 5.68, 8.362], [6.836, 8.513, 0.102], [4.705, 2.223, 6.828], [7.032, 9.456, 3.967], [6.158, 0.846, 1.523], [2.006, 3.399, 5.009], [5.363, 9.188, 6.92], [0.974, 10.348, 10.237], [8.885, 4.933, 7.91], [7.419, 6.337, 5.116], [7.674, 5.423, 0.849], [0.675, 6.11, 6.395], [2.138, 9.555, 7.104], [9.953, 2.632, 0.292], [9.546, 4.216, 3.77], [5.793, 3.621, 3.863], [2.487, 2.424, 1.354], [3.782, 0.624, 3.977], [4.184, 10.508, 9.641], [4.073, 6.772, 5.359], [7.47, 1.196, 5.89], [2.603, 4.168, 8.692], [1.692, 8.768, 4.134], [2.493, 7.321, 9.692]], "O": [[3.629, 8.878, 5.722], [10.457, 8.977, 0.703], [7.577, 0.93, 10.49], [6.114, 4.776, 2.2], [4.519, 3.851, 7.973], [3.033, 6.721, 1.155], [3.287, 7.45, 3.609], [3.991, 5.954, 9.51], [5.222, 9.907, 3.111], [3.229, 4.383, 2.465], [5.595, 7.263, 1.369], [8.5, 8.912, 9.373], [0.962, 8.605, 8.886], [9.949, 0.853, 9.575], [4.07, 0.424, 7.571], [0.943, 4.793, 3.948], [6.545, 1.519, 7.895], [2.702, 9.894, 2.807], [0.995, 3.06, 9.42], [9.064, 3.014, 8.883], [6.041, 8.041, 5.136], [1.348, 0.477, 8.115], [0.629, 1.16, 1.318], [0.84, 6.491, 0.152], [8.438, 7.384, 0.864], [1.867, 5.973, 8.171], [2.356, 2.826, 7.001], [9.32, 5.493, 2.257], [7.643, 4.414, 4.304], [8.234, 7.815, 3.867], [4.89, 7.097, 7.188], [0.816, 3.789, 1.299], [9.464, 2.519, 2.646], [6.053, 9.554, 8.914], [6.326, 2.856, 5.739], [9.018, 5.514, 9.81], [5.466, 5.48, 4.849], [0.078, 2.519, 5.096], [9.453, 5.746, 5.368], [8.4, 0.368, 4.345], [9.938, 6.745, 7.794], [6.592, 1.977, 3.084], [5.215, 9.744, 0.67], [1.171, 8.051, 5.996], [3.985, 2.628, 4.879], [5.995, 4.541, 10.282], [2.84, 9.098, 0.218], [3.276, 3.781, 0.014], [5.491, 0.36, 5.415], [1.963, 2.018, 3.413], [8.109, 3.449, 0.63], [1.943, 0.073, 5.217], [3.509, 8.804, 8.42], [2.659, 1.034, 10.392], [0.096, 4.201, 7.082], [7.404, 6.263, 7.052], [2.628, 5.369, 5.72], [7.043, 4.124, 8.026], [0.726, 7.293, 3.007], [6.721, 6.8, 9.681], [4.195, 1.601, 2.224], [7.519, 9.628, 1.961], [9.11, 1.088, 7.068], [10.515, 9.651, 3.446], [7.337, 9.836, 6.709], [5.238, 1.659, 10.335]], "Zr": [[0.013, 1.129, 3.513], [3.992, 8.489, 1.892], [0.187, 2.144, 7.737], [4.485, 5.225, 0.993], [1.433, 5.581, 2.014], [6.843, 2.805, 9.585]]}}, "run_times": ["melt and quench on the learned potential PET-MAD-S 1.6 (with VASP's single points, to correct its pressure), 6 runs (99 to 102 atoms): 6,757 to 12,767 s each on 4 vCPUs (AMD EPYC).", "r²SCAN+rVV10 relaxation in VASP, 6 runs (99 to 102 atoms): 254 to 816 s each on 16 vCPUs (AMD EPYC, Intel Xeon).", "r²SCAN response to a field in VASP, 4 runs (99 atoms): 890 to 2,218 s each on 16 vCPUs (AMD EPYC, Intel Xeon).", "r²SCAN+rVV10 force constants in VASP, 4 runs (99 atoms): 516 to 883 s each on 16 vCPUs (AMD EPYC).", "r²SCAN+rVV10 elastic constants in VASP, 6 runs (99 to 102 atoms): 787 to 1,489 s each on 16 vCPUs (AMD EPYC, Intel Xeon).", "HSE06 levels in VASP, 4 runs (99 atoms): 215 to 330 s each on 16 vCPUs (AMD EPYC, Intel Xeon).", "r²SCAN optical spectrum in VASP, 4 runs (99 atoms): 540 to 811 s each on 16 vCPUs (AMD EPYC, Intel Xeon)."]}